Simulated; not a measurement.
{"property": "adsorption energy beyond DFT", "adsorbate": "H", "adsorbate_name": "hydrogen atom", "adsorbate_formula": "H", "surface": "bare C54-TiSi₂(001)", "series": ["Adsorption of single atoms on bare C54-TiSi₂(001), changing the element", "Adsorption of H on bare silicides and aluminides, changing the compound"], "definition": "The energy of the slab with one adsorbate, less those of the relaxed clean slab and the free adsorbate, so that a negative one means binding. It has no zero-point, thermal or spin–orbit term.", "slab": "The slab was cut from the bulk crystal, with 4 atomic layers. The lowest 2 are held at the bulk's places. Its cell has 32 Ti and 64 Si, and one adsorbate on one side, which is 0.64 per nm².", "structures": "A value beyond DFT is from single points on r²SCAN+rVV10's lattice and structures, and not at its own minimum. The structure with the adsorbate is the lowest found in which it stays whole, from poses that learned potentials proposed. It is bonded to 1 Si and 1 Ti of the surface.", "methods": {"RPA": "Exact exchange and the RPA's correlation on PBEsol's orbitals, with PAW, cutoffs of 570 eV for the orbitals and 200 eV for the response, and the DFT code's own corrections for that cutoff and for the mesh. It takes the whole slab, without spin, in a cell 20 Å high, with a shifted 2×2 mesh, and the free adsorbate in a box, spin-polarised, with 1 unpaired electron. The slab has Fermi–Dirac smearing of 0.1 eV.", "the functionals": "Plane-wave PAW DFT, with a dipole correction and Gaussian smearing of 0.2 eV, extrapolated to none. r²SCAN+rVV10 relaxed the slabs at a cutoff of 570 eV with a shifted 2×2 mesh, and their energies are single points with a Γ-centred 3×3 mesh. rev-vdW-DF2, vdW-DF2, optB88-vdW and RPBE each relaxed the lowest structure and its references again, with no search of its own (so a looser form may be lower in it) and with the slab scaled to its own lattice, at 510 eV (570 for vdW-DF2 and optB88-vdW). The free adsorbate is in a box, at Γ with 0.01 eV of smearing. The DFT code's cutoffs are the middle of a smooth edge, and its single points have its search for lower electronic states. The slab's runs have no spin, and that with the adsorbate was tested for a magnetic state."}, "known_errors": {"beyond DFT": "This sort of face and adsorbate is unchecked against measurements. In tests of convergence alone, a finer mesh or a higher response cutoff moved the RPA by 0.01 eV (1%) on average.", "the functionals": "This sort of face wasn't checked against measurements. On others r²SCAN+rVV10 mostly bound small adsorbates too strongly, with mean errors of 23% for atoms, radicals and CO on bare metals, 31% for other molecules there and 41% on bare conducting compounds. Against the RPA on its own structures, on Cu, Ru, Mo and TiN, r²SCAN+rVV10 bound molecules more strongly by 0.42 eV on average (44%, in 38 cases), and atoms and radicals by 0.45 eV (12%, in 17). rev-vdW-DF2 did so by 21% and 13%. In 70 random cases, two searches that were at least as thorough as this one differed by over 0.05 eV in five (by up to 1.2 eV, or about 50%), and in a sixth only one of them found a minimum with the molecule whole. So a lower structure is missed in a few per cent or more. In 25 cases, 1.3 to 2 times the area moved the energy by 0.02 eV on average (1%), and 0.19 at most. On ten metallic faces two more held layers moved CO's and O's energies by 0.06 eV on average (2%), and by 0.13 at most."}, "notes": ["This four-layer slab takes a slight (2×1) distortion, which is calculated and not a measured one.", "The energies here count from a higher, metastable form."], "adsorption_energy_eV": {"RPA": -2.49, "r²SCAN+rVV10": -2.59, "rev-vdW-DF2": -2.65, "optB88-vdW": -2.63, "RPBE": -2.38}, "agreement": "All the methods agree on the sign.", "structure": {"about": "In Å, from the slab's nearest atom, with z along the outward normal.", "cell_ang": [[12.547, 0.0, 0.0], [-1.763, 12.492, 0.0], [0.0, 0.0, 23.0]], "adsorbate": ["H 0.99 -0.53 1.22"], "nearest_atoms_of_the_slab": ["Si 0.00 0.00 0.00", "Ti 2.54 -0.69 -0.01", "Si 0.90 -3.02 -0.12", "Si 1.66 2.06 0.00", "Ti 0.38 -1.49 -2.11", "Ti -1.80 -2.36 -0.08", "Si 2.13 0.65 -2.15", "Si 3.43 -3.12 -0.09", "Ti -1.00 2.43 -0.09", "Si -2.58 0.09 -0.05"]}, "run_times": ["the RPA on PBEsol's orbitals, in the DFT code, 2 runs (96 to 97 atoms): 295 to 298 s each on one H200.", "the RPA on PBEsol's orbitals, for the free adsorbate, in the DFT code (1 atoms): 11 s on one H100."]}